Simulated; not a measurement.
{"formula": "Mg7Si8O22(O2)", "space_group": "C2/m", "property": "large polarons", "method": {"name": "r²SCAN, by Fröhlich's model and Feynman's solution of it, from the band masses, the Born charges and the vibrations at Γ", "program": "dft", "known_error": "In our tests on six simple semiconductors and halides, the electrons' coupling lay within 20% of the value that follows from measurements in five (listed by Devreese, arXiv:cond-mat/0004497) and was half of it in CuCl (whose measured phonon we took from memory), and holes, edges of d or f bands and compounds of Pb, Bi or Po weren't tested."}, "notes": ["Masses are in electron masses, at the polar phonons' energy from each band edge, and α is the Fröhlich coupling. The model leaves out short-range forces, which can trap a carrier whatever its α.", "Here k is in the reciprocal vectors of the cell that is given.", "The remaining notes are on the crystal's structure and ground state.", "The gap in r²SCAN is typically 20 to 30% too narrow, by our tests."], "values": {"electron_frohlich_coupling": 11.0, "electron_polaron_binding_meV": null, "electron_polaron_mass_m_e": null, "hole_frohlich_coupling": null, "hole_polaron_binding_meV": null, "hole_polaron_mass_m_e": null, "mean_longitudinal_polar_phonon_meV": 80}, "structure": {"cell": {"a": 9.611, "b": 18.12, "c": 5.268, "beta": 100.28}, "sites": [["Mg", "2a", 0, 0, 0], ["Mg", "4g", 0, 0.1799, 0], ["Mg", "4h", 0, 0.0999, 0.5], ["Mg", "4h", 0, 0.2638, 0.5], ["Si", "8j", 0.2062, 0.3288, 0.2451], ["Si", "8j", 0.2179, 0.4155, 0.7543], ["O", "4i", 0.0673, 0, 0.6089], ["O", "4i", 0.3351, 0, 0.2918], ["O", "8j", 0.1119, 0.0896, 0.1893], ["O", "8j", 0.1178, 0.254, 0.2207], ["O", "8j", 0.1221, 0.1786, 0.7038], ["O", "8j", 0.1526, 0.3654, 0.5018], ["O", "8j", 0.157, 0.3822, -0.0025]], "relaxed_in": "r²SCAN", "starting_structure": "a calculated one from the Alexandria database"}, "ground_state": {"method": "r²SCAN", "program": "dft", "energy_above_hull_meV_per_atom": 50, "magnetic_order": "none"}, "notes_on_the_results": {"notes": ["ε∞ is 2.52 and ε₀ is 6.03, and 1/ε∞ − 1/ε₀, as a mean over directions, is 0.230. The longitudinal polar modes that screen most lie between 36 and 144 meV. One mean stands for them only roughly.", "Electrons, at a point near k = (0.43, 0, 0.06): the conductivity mass is 11, and α uses ⟨√m⟩² = 13. Summed over the polar modes, α is 10.97, and with a mean phonon of 80 meV the length √(ħ/2mω) is 1.9 Å. The polaron is bound by 1250 meV, and its mass is 3500. With the band's anisotropy, the coupling is taken to add to the polaron's mass as α = 12.24 would in a round band. By direction and band, the masses run from about 6.8 to 28 or more, so one mass stands for them only roughly. The polaron's binding and mass count as no value, since so strongly coupled a carrier may well trap itself and hop, which a large polaron's model doesn't describe.", "Holes, at the zone-boundary point k = (0, 1, 0): their bands are flat in some direction, so they have no mass, and the model doesn't apply."]}, "run_times": {"this_property": ["r²SCAN DFPT Γ-point phonons, permittivity and Born charges with their ground state (39 atoms, 24 k-points, further k-points of its own for the field's response): 6 s on one H100 GPU.", "r²SCAN single point with band energies, 2 runs (39 atoms, 24 k-points): 31 s (bands at 105 k-points) and 51 s (bands at 196 k-points) on 16 vCPUs (AMD EPYC).", "Together these used 22 vCPU-minutes and 6 s of an H100."]}}